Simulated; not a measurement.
{"fragment": "SiH2I2", "formula": "SiH2I2", "covered_by": "(Cp)*, 6 in the cell, or 4.0 a nm²", "abbreviations": {"Cp": "cyclopentadienyl, C5H5"}, "face": "CoSi₂(111)", "about": "Part of a network of reactions for the thermal atomic layer deposition of CoSi2 on itself. The slab was cut from the crystal at rev-vdW-DF2's lattice (a = 5.349 Å), and is 10.7 Å thick, with its lowest 50% of atoms held and Si outermost. In rev-vdW-DF2 it had the lowest surface energy of 18 endings of 9 low-index faces that aren't polar, each in its smallest cell, at chemical potentials midway between those of the film's equilibria with its two neighbouring solids. In rev-vdW-DF2's tests of this slab with Cl, CO and an adatom, a finer k-mesh than the energies' moved an energy of adsorption by up to 0.02 eV (1.6%), a wider cell (where the site was the same) by 0.01 eV (1.2%), and more held layers by 0.09 eV (7.5%), where the percentages are of those energies' mean size.", "method": "Plane-wave PAW DFT in our DFT code. rev-vdW-DF2 made the structures and vibrations, from starts that learned potentials proposed, and r²SCAN+rVV10, optB88-vdW and RPBE are single points on those structures. optB88-vdW is close kin to rev-vdW-DF2, so their agreement shows little. RPBE has no dispersion, so it binds large fragments too weakly, to the slab and to each other. A star marks what is adsorbed. Energies are electronic, with no zero-point energy unless they say so. PET-MAD ran with D3 dispersion. The slab is Co48Si96, with its lowest 72 atoms held, in a cell of 1.49 nm² by 32.5 Å, with a dipole correction. Its k-mesh is 2×2 shifted for structures and 3×3 shifted for energies, which are extrapolated from a Gaussian smearing of 0.2 eV. Each energy had a search for lower electronic states. rev-vdW-DF2's also tested for a magnet, and the other methods have spin only where it found one. In a bond or a structure the slab's atoms are marked (s) and the layer's (l), and z is from the slab's highest atom under the layer alone. Atoms count as bonded within 1.22 times the sum of their covalent radii plus 0.1 Å, and hollows of different stacking aren't told apart. Wavenumbers are with the slab held still, so by the reduced mass the stretch of a bond to one of its atoms is too low, by up to about half where that atom is much the lighter. The layer is held still too, so the stretch of a heavy atom's bond to one of its light atoms can be several times too low. The layer's copies are spectators, and whatever the equation names is added to them. Every structure has that same count, which stay whole on the slab but are arranged anew, and its energy is taken against the layer alone, as its own search arranged it, which needn't be the lowest way. What is added can squeeze the spectators into the rest of a small cell, which can cost more than on a wide face at this coverage. Only a metal atom that is added, bare or in a complex, may bond to spectators, and not if one of its ligands is their like. Any other bond to one counts as another species, and so as another step. Whether such a layer would form, or last at a process's temperature, isn't tested here.", "the_layer_alone_in_rev-vdW-DF2": {"copies_by_their_bonds": {"C to 1 Si": 3, "C to 1 Co; C to 1 Si (×2)": 1, "C to 1 Co; C to 1 Co and 1 Si; C to 1 Si": 1, "C to 1 Co and 1 Si (×4); C to 1 Si": 1}}, "known_errors": ["Against 9 binding energies of H, O and small molecules on Ru, Rh and Ir, derived from measurements, the mean absolute error was 0.33 eV (29% of the mean size) in rev-vdW-DF2, 0.49 (43%) in r²SCAN+rVV10, 0.33 (29%) in optB88-vdW and 0.29 (25%) in RPBE. In rev-vdW-DF2, all of them were too strong. RPBE's error is mostly that of NH₃ and two alkanes, which it binds too weakly or not at all. In rev-vdW-DF2, 7 differences between them of over 0.2 eV (0.61 on average) were 25% off, and 100% had the right sign. So rev-vdW-DF2 missed our pass mark (0.2 eV and 25%, with differences under 50% off and 85% right in sign). Trends between faces are barely tested. No measured case had a halogen, a precursor or a large ligand, or was on Mo or a compound.", "That check is of clean faces. Among spectators only two values were checked, water's binding among O on Ru and CO's barrier to burning among O on Rh (with 0.44 of a layer, against the measured 0.5), and the mean absolute error was 0.18 eV (20% of the mean size) in rev-vdW-DF2, 0.33 (37%) in r²SCAN+rVV10, 0.18 (21%) in optB88-vdW and 0.27 (30%) in RPBE. These are too few for a pass.", "A lower arrangement may exist. A fragment that is no step's reactant has seldom had such a start.", "Of 161 random states and tops on covered faces, a search twice as long from another seed found one lower by over 0.1 eV for 29 (18%), by 1.12 eV at most, and only a higher one for 25. It found one for 1 of the 2 that had none.", "In 14 random cases with no spin in the narrower cells, VASP's r²SCAN+rVV10 gave the saddles' heights over their two ends within 0.008 eV of this program's on average (1.0% of their mean size), and 0.04 eV at worst."], "search": "The learned potential PET-MAD relaxed 56 starts, and then 32 changes to the lowest. The starts brought the free molecule down onto the layer or into a hole in it, or took its poses from the clean face, so a lower form may lie behind a barrier. Another learned potential relaxed the lowest again. DFT relaxed 4 of the proposed structures.", "reaction": "SiH2I2(g) → SiH2I2*", "its_energy_eV": {"covered": {"rev-vdW-DF2": -0.55, "r²SCAN+rVV10": -0.58, "optB88-vdW": -0.73, "RPBE": 0.29, "range": "1.02 eV, 190% of their mean size (0.18 eV without RPBE)", "signs": "differ, but only by RPBE's"}, "clean": {"rev-vdW-DF2": -0.53, "r²SCAN+rVV10": -0.53, "optB88-vdW": -0.63, "RPBE": 0.24}}, "rise_from_the_clean_face_eV": {"rev-vdW-DF2": -0.02, "r²SCAN+rVV10": -0.05, "optB88-vdW": -0.1, "RPBE": 0.06, "range": "0.16 eV, of values near zero (0.08 eV without RPBE)", "signs": "differ, but only by RPBE's"}, "in_rev-vdW-DF2": {"bonded": "it lies clear of the slab", "bonded_on_the_clean_face": "no bond to the slab", "bonds_to_the_slab_Å": "none, and the nearest contact is 4.64 Å", "own_bonds_Å": {"I1–Si2": 2.47, "Si2–H3": 1.48, "Si2–H4": 1.49, "Si2–I5": 2.45}, "bader_charge_e": 0.03, "bader_charges_e": {"I1": -0.51, "Si2": 2.26, "H3": -0.61, "H4": -0.62, "I5": -0.49}, "work_function_eV": {"the_layer_alone": 4.06, "with_it": 4.06}, "wavenumbers_cm-1": "10 20 27 28 34 50 81 306 373 471 640 753 895 2174 2216", "to_the_nearest_spectators_Å": ["H3–H(l) 2.45", "I1–H(l) 3.16", "I5–H(l) 3.24"], "structure_Å": "I1 0.00 0.00 5.21; Si2 2.46 -0.03 5.32; H3 2.95 -0.80 4.15; H4 2.85 -0.63 6.61; I5 3.43 2.23 5.18; H(l) 1.73 -2.71 3.23; H(l) -0.46 1.12 2.28; H(l) 3.20 3.90 2.42"}, "notes": ["Some of the clean face's values are from a cell of another width."], "run_times": ["a search for a fragment's layers with the learned potential PET-MAD (244 atoms): 6,794 s on 16 vCPUs (AMD EPYC).", "anneals by molecular dynamics, and relaxations with a learned potential, and not DFT (204 atoms): 115 s on one shared H100.", "relaxations with a learned potential, and not DFT, 2 runs (204 to 209 atoms): 2 to 3 s each on one shared H100.", "rev-vdW-DF2 relaxation of a slab in our DFT code, 8 runs (204 to 209 atoms): 220 to 865 s each on 16 vCPUs (AMD EPYC).", "rev-vdW-DF2 single point on a slab in our DFT code, with a search for lower electronic states, 3 runs (204 to 209 atoms): 369 to 558 s each on 32 vCPUs (AMD EPYC).", "a search for a fragment's poses with the learned potential PET-MAD (149 atoms): 952 s on 16 vCPUs (AMD EPYC).", "a search for a fragment's poses among spectators with the learned potential PET-MAD (209 atoms): 1,491 s on 16 vCPUs (AMD EPYC).", "r²SCAN+rVV10 single point on a slab in our DFT code, with a search for lower electronic states, 2 runs (204 to 209 atoms): 282 to 289 s each on 32 vCPUs (AMD EPYC).", "optB88-vdW single point on a slab in our DFT code, with a search for lower electronic states, 2 runs (204 to 209 atoms): 84 to 96 s each on 32 vCPUs (AMD EPYC).", "RPBE single point on a slab in our DFT code, with a search for lower electronic states, 2 runs (204 to 209 atoms): 75 to 84 s each on 32 vCPUs (AMD EPYC).", "rev-vdW-DF2 single point on a slab in our DFT code, with a search for lower electronic states (204 atoms): 80 s on 16 vCPUs (AMD EPYC).", "rev-vdW-DF2 force constants of an adsorbate by finite differences in our DFT code (209 atoms): 1,532 s on 16 vCPUs (AMD EPYC)."]}